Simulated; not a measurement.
{"formula": "Li3FeN2", "space_group": "Ibam", "property": "vacancy", "of": {"defect": "Li vacancy", "site": ["Li", "8g", 0, 0.2409, 0.25], "charge": 0}, "method": {"name": "r²SCAN supercell, relaxed in a fixed cell", "program": "dft", "known_error": "In 25 pure metals the vacancy's energy was 0.3 eV from the measured one on average and up to 1.1 eV off, and five vacancies other than O's in compounds with a gap were 0.2 to 1.1 eV too low; no alloy or metallic compound was checked, and of magnetic compounds only two oxides, whose O vacancies were 0.3 and 0.9 eV too high."}, "notes": ["It is in an antiferromagnetic supercell of 120 atoms that repeats every 10.7 Å.", "In the compound the chemical potential of Li is at most its element's, and wherever it is lower, the vacancy costs less by as much.", "Only the neutral defect was calculated, though in a crystal with a gap a charged one may cost less.", "An element's sites are numbered in the order in which the structure lists them.", "The remaining notes are on the crystal's structure and ground state.", "r²SCAN can choose the wrong magnetic order, or give one to a crystal that really has none."], "caution": "Some of these results are doubtful; see the notes after them.", "structure": {"cell": {"a": 4.828, "b": 9.579, "c": 4.758}, "sites": [["Li", "4a", 0, 0, 0.25], ["Li", "8g", 0, 0.2409, 0.25], ["Fe", "4b", 0.5, 0, 0.25], ["N", "8j", 0.2253, 0.3851, 0]], "relaxed_in": "r²SCAN", "starting_structure": "a calculated one from the Materials Project"}, "values": {"formation_energy_with_its_atom_put_in_its_element_eV": 1.67, "the_same_with_no_atom_moved_eV": 2.56, "element_as": "bcc Li (space group Im-3m)", "change_of_net_moment_muB": 0.9}, "ground_state": {"method": "r²SCAN", "program": "dft", "energy_above_hull_meV_per_atom": 0, "magnetic_order": "antiferromagnetic"}, "notes_on_the_results": {"notes": ["Of the sites that DFT relaxed, the cheapest is Li2.", "Relaxing moves the nearest atoms: 4 N by 0.11 Å outwards; 5 Li by 0.28 Å inwards on average; 1 Fe by 0.09 Å inwards. The only distance that shortens by 0.4 Å or more, to under 3.6 Å, is Li–Li, from 3.39 to 2.99 Å.", "The crystal's gap in r²SCAN is 1.74 eV, and the vacancy leaves 1.0 empty states about 0.1 eV above the valence band.", "Many real oxides, nitrides and halides trap a hole on one or two anions beside a cation's vacancy, and a functional without exact exchange tends to spread it. So such a vacancy's empty levels may lie much deeper in the gap, and nothing here shows that it is a shallow acceptor.", "A learned potential (PET-OMat) gave DFT its first guesses, and found no other low minimum by pushing the atoms around this vacancy. Also relaxed: Li1, 0.01 eV higher (its largest move is Li's 0.28 Å).", "The remaining notes are on the crystal's structure and ground state.", "The crystal's relaxation began in space group C2/m with 12 atoms in the primitive cell, and ended within 0.03 Å of the higher symmetry of space group Ibam.", "Without a U, the gap in r²SCAN of a compound with moments on an open d shell can be several times too narrow."]}, "run_times": {"this_property": ["The learned potential PET-OMat, relaxations of a supercell with a vacancy (119 atoms, 2 defect positions): 83 s on 16 vCPUs (AMD EPYC).", "r²SCAN relaxation in a fixed cell, 3 runs (8 k-points, spin-polarised): from 49 s (120 atoms, 4 steps) to 2.1 min (119 atoms, 7 steps) on 16 vCPUs, summing to 4.2 min.", "r²SCAN single point, 6 runs (119 atoms, spin-polarised): from 34 s to 2.7 min (both of those: 8 k-points) on 16 vCPUs, summing to 8.5 min.", "r²SCAN single point, 2 runs (24 atoms, spin-polarised): 29 s (90 k-points) and 57 s (40 k-points) on 4 vCPUs.", "Together these used 3.9 vCPU-hours.", "Its runs, timed or not, include those on the perfect crystal, but not any shared ones behind its element's energy."]}}